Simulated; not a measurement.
{"formula": "AuBrF6", "space_group": "P2_1", "property": "second-order optical susceptibility", "method": {"name": "r²SCAN perturbation theory to third order, for the electrons at low frequency with the ions held, on the structure from r²SCAN+rVV10", "program": "The DFT code, with our own scripts for the figures over directions", "known_error": "In our tests on 17 crystals with gaps over 1.5 eV in r²SCAN, a main entry was typically 15% from the one measured with infrared light and at worst 3 times it, in NaNO₂, and small entries were far rougher."}, "notes": ["The response has local fields but no excitons, and keeps r²SCAN's own gap, which is about 2.5 eV on its k-mesh, though a mesh can miss the band edges.", "d is half of χ⁽²⁾, in Voigt's notation with x along a, y along b and z normal to both. Symmetry, and Kleinman's at low frequency, gives the entries that aren't listed, and all change sign in the inverted crystal.", "A powder's d is Kurtz and Perry's root mean square over orientations, which ignores phase matching. The largest d is a size, without its sign.", "Miller's ratio is the powder's d over the cube of the mean linear susceptibility.", "The values leave out spin–orbit coupling.", "The remaining notes are on the crystal's structure and ground state.", "In our tests on compounds of Rh, Ir, Pd, Pt or Au with oxygen or a halogen, the gap in r²SCAN+rVV10 was typically 30 to 50% narrower than HSE06's, which may itself be too wide."], "structure": {"cell": {"a": 5.158, "b": 5.658, "c": 8.436, "beta": 99.61}, "sites": [["Au", "2a", 0.2521, 0, 0.4056], ["Br", "2a", 0.0317, 0.9854, 0.8312], ["F", "2a", 0.1743, 0.8181, 0.2033], ["F", "2a", 0.1994, 0.7143, 0.871], ["F", "2a", 0.2069, 0.7257, 0.5302], ["F", "2a", 0.3013, 0.2798, 0.2745], ["F", "2a", 0.3076, 0.1446, 0.9267], ["F", "2a", 0.3293, 0.1866, 0.596]], "relaxed_in": "r²SCAN+rVV10", "starting_structure": "a calculated one from the Materials Project"}, "values": {"powder_d_pm_per_V": 2.75, "largest_d_with_pump_and_harmonic_polarised_alike_pm_per_V": 4.38, "light_polarised_for_that_d": "at θ = 62° from z and φ = 127° from x", "d_pm_per_V": {"d22": -3.02, "d16": -2.04, "d23": -1.72, "d14": 1.23}, "refractive_indices_for_light_polarised": {"at θ = 58° from z and φ = 180° from x": 1.494, "at θ = 32° from z and φ = 0° from x": 1.681, "along b": 1.851}, "miller_ratio_pm_per_V": 0.45}, "ground_state": {"method": "r²SCAN+rVV10", "program": "dft", "energy_above_hull_meV_per_atom": 0, "magnetic_order": "none"}, "run_times": {"this_property": ["r²SCAN DFPT Raman tensors and χ⁽²⁾ with their ground state (16 atoms, 60 k-points, further k-points of its own for the field's response): 82 s on 16 vCPUs (Intel Xeon)."]}}